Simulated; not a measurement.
{"formula": "SrNi3Si2", "space_group": "P6_3/mmc", "property": "optical response and colour of a metal", "method": {"name": "r²SCAN", "program": "dft", "known_error": "In our tests on 21 metals, its reflectance near 633 nm missed the measured one by 4 percentage points in the median, but by 19 to 28 in copper, TiN and AuAl₂, and in an earlier test by 38 in VN."}, "notes": ["The spectrum is that of independent particles, without local fields or spin–orbit coupling. The free electrons' damping isn't calculated, but taken as 0.1 eV. The transitions between bands are smeared by 0.1 eV, and their lifetimes, which would smooth peaks and dips, are left out.", "A reflectance is a flat surface's at normal incidence, and the colour is that of its mirror reflection in daylight. They and ε are means over polarisations. The film is free-standing and has that mean ε, and the sunlight is AM1.5G. The sphere is far smaller than the wavelength, and a value for a range is a mean over photon energy.", "The lowest plasmon is taken as the first energy at which ε₁ rises through zero with an ε₂ under 2, or under 5 if that zero is sharp. The strongest peak of energy loss can lie far higher. Over 8 eV ε₁ often grazes zero, so the plasmon can be many eV wide, and another zero could have counted. Its energy hasn't been tested against measurement."], "values": {"unscreened_plasma_energy_of_free_electrons_eV": 5.21, "least_unscreened_plasma_energy_over_polarisations_eV": 0.76, "polarisation_of_plasmon_and_onset": "across c", "lowest_plasmon_eV": 15.42, "interband_onset_eV": null, "reflectance_percent": {"450 nm": 38, "550 nm": 50, "633 nm": 59, "650 nm": 61}, "permittivity_at_633_nm": {"ε1": -3.1, "ε2": 11}, "interband_ε2": {"0.5 eV": 20, "0.75 eV": 17, "1 eV": 10, "1.25 eV": 12, "1.5 eV": 12, "2 eV": 10, "3 eV": 8.1, "5 eV": 6.4}, "plasmonic_quality_−ε1/ε2_at_633_nm": 0.28, "colour_CIELAB": {"L*": 76, "a*": 3, "b*": 13, "C*": 14}, "sunlight_absorbed_by_an_opaque_piece_percent": 40, "daylight_through_a_10_nm_film_percent": 43, "width_of_hyperbolic_range_eV": 1.3, "absorption_of_a_small_sphere_in_water_um2_per_um3": {"400 to 700 nm": 27, "700 to 1350 nm": 4.5}, "mean_interband_ε2_from_800_to_2500_nm": 14}, "structure": {"cell": {"a": 3.929, "c": 14.15}, "sites": [["Sr", "2b", 0, 0, 0.25], ["Ni", "2a", 0, 0, 0], ["Ni", "4f", "1/3", "2/3", 0.0776], ["Si", "4f", "1/3", "2/3", 0.5855]], "relaxed_in": "r²SCAN", "starting_structure": "a calculated one from the Open Quantum Materials Database"}, "ground_state": {"method": "r²SCAN", "program": "dft", "energy_above_hull_meV_per_atom": 27, "magnetic_order": "none"}, "notes_on_the_results": {"notes": ["The free electrons' plasma energy is 5.21 eV (6.4 across c and 0.8 along c). The plasmon is given for light polarised across c, where the crystal conducts best. That polarisation's ε₁ first rises through zero at 2.90 eV, but with an ε₂ of 6.7 that is too damped to count as a plasmon. The lowest zero that is sharp, or has little loss, is the plasmon at 15.42 eV.", "For light polarised across c, the ε₂ of the transitions between bands is already over 1 at 0.3 eV, the lowest energy that is looked at, so no onset is given. A clear window, in which it stays under 1 just above the plasmon, is looked for only where the plasmon lies under 5 eV.", "At 633 nm, by axis, ε is −7.5 + 7.6i across c and 5.7 + 18i along c. Depending on the polarisation, it reflects 65% across c and 48% along c, a contrast of 17 points.", "The absorption of a small sphere of it in water has no strong, clear peak between 0.5 and 5 eV, but rises to 60 μm² per μm³ by 5 eV. The sphere's plasmon needs ε₁ near −3.5 and a small ε₂.", "From 0.3 eV, the lowest energy that is looked at, to 1.60 eV the crystal is hyperbolic: ε₁ is negative for one polarisation and positive for another, and in both larger in size than ε₂. The loss matters least at 0.52 eV, where ε is −154 + 53i across c and 23 + 6.6i along c. Its upper end is set by the positive ε₁, and just beyond it ε is 17 + 17i along c."]}, "run_times": {"this_property": ["r²SCAN single point with independent-particle optics (12 atoms, 363 k-points, 173 bands, k·p interpolation between the k-points): 1.9 min on 4 vCPUs (AMD EPYC)."]}}